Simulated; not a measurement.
{"formula": "GdRu4Sn6", "space_group": "I-42m", "property": "Bader charges", "method": {"name": "r²SCAN, with Bader's analysis of the density", "program": "our DFT code", "known_error": "In our tests on over 100 crystals, our DFT code's and VASP's mean charges of an element differed by 0.01 e in the median, and by about 0.3 e at most, in perchlorates, where our DFT code's match a calculation with all the electrons."}, "notes": ["A Bader charge is not an oxidation state: in a salt it's usually smaller, and in an alloy it also counts how the atoms share the space.", "Our own script averages the atoms' charges, and gives any maximum of the density on a bond between two like atoms of a non-metal or metalloid to those atoms.", "The values leave out spin–orbit coupling.", "The remaining notes are on the crystal's structure and ground state.", "r²SCAN can choose the wrong magnetic order in a metal."], "caution": "Some of these results are doubtful; see the notes after them.", "values": {"mean_charges_e": null}, "structure": {"cell": {"a": 6.876, "c": 9.801}, "sites": [["Gd", "2a", 0, 0, 0], ["Ru", "8i", 0.1737, 0.1737, 0.4224], ["Sn", "4c", 0, 0.5, 0], ["Sn", "8i", 0.175, 0.175, 0.7058]], "relaxed_in": "r²SCAN", "starting_structure": "a calculated one from the Materials Project"}, "ground_state": {"method": "r²SCAN", "program": "our DFT code", "energy_above_hull_meV_per_atom": 0, "magnetic_order": "antiferromagnetic", "kind_of_order_is_decided_in_this_method": false}, "notes_on_the_results": {"notes": ["A run for this analysis departs from the ground state's: a moment differs by 14.21 μB. So one of the two isn't converged, or they are in different states. For that reason its figures, which follow, don't count as the crystal's values.", "Bader charges, in e, as each element's mean: Gd +1.60, Ru −0.82 and Sn +0.28.", "The atoms' regions have mean volumes, in Å³, of: Gd 19.0, Ru 19.8 and Sn 22.3.", "The remaining notes are on the crystal's structure and ground state.", "The magnetic order is undecided, since the lowest states are too close to rank with confidence."]}, "run_times": {"this_property": ["Our DFT code, r²SCAN single point with Bader charges (22 atoms, 216 k-points, spin-polarised): 24 min on 16 vCPUs (AMD EPYC)."]}}